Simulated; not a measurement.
{"formula": "VCoSi", "space_group": "Pnma", "property": "orbital make-up of the electronic states", "method": {"name": "r²SCAN, with Löwdin's projections of the states", "program": "our DFT code", "known_error": "In our tests on 61 crystals, our DFT code and VASP agreed within 0.05 eV on a centre and 1 point on a share nine times in ten, but another choice of orbitals often changes a share by 10 to 60% of itself, and typically moves a centre by 0.1 eV, or by 0.3 for an early metal's d and 0.7 for a metal's p."}, "notes": ["Our DFT code projects the states on free atoms' orbitals, made orthogonal by Löwdin's method, and our own script averages over energy, so counts and shares are approximate.", "A shell's centre is the mean energy of the middle 80% of its filled states, over all its element's atoms, and its marks are the means around their 10% and 90% points. Its count includes its share of the bonds, so a formally empty shell has one too.", "Energies are from the valence-band top, and states are counted down to −12 eV, or −17 for V 3d and Si 3p. A shell may have gaps between its marks, so its centre is a mean and needn't be a level. Weight in a distant band can pull a mark far out, and the centre too.", "The shares of the highest filled and the lowest empty state are means over any states that are degenerate with them. Those within 0.3 eV can differ, since a flatter band nearby can outweigh that state.", "The rest of the states lies in shells that aren't named, such as most elements' outer s, or in no orbital, as between the atoms. Most metals' empty p shells aren't projected on, so their neighbours' counts and shares take in part of that weight.", "The remaining notes are on the crystal's structure and ground state.", "r²SCAN can choose the wrong magnetic order, or give one to a crystal that really has none."], "caution": "The crystal's structure or ground state is in some doubt; see the notes after the results.", "structure": {"cell": {"a": 5.911, "b": 3.584, "c": 6.75}, "sites": [["V", "4c", 0.022, 0.25, 0.184], ["Co", "4c", 0.143, 0.25, 0.5623], ["Si", "4c", 0.2673, 0.25, 0.8811]], "relaxed_in": "r²SCAN", "starting_structure": "a measured one from the Crystallography Open Database"}, "values": {"filled_shells": {"V 3d": {"electrons_per_atom": 4.0, "centre_eV": -1.98, "lower_mark_eV": -5.0, "upper_mark_eV": -0.4}, "Co 3d": {"electrons_per_atom": 8.0, "centre_eV": -2.15, "lower_mark_eV": -4.2, "upper_mark_eV": -0.7}, "Si 3p": {"electrons_per_atom": 3.1, "centre_eV": -3.99, "lower_mark_eV": -6.2, "upper_mark_eV": -1.6}}, "shares_within_0.3_eV_of_the_valence_band_top_percent": {"V 3d": 51, "Co 3d": 38, "Si 3p": 6, "the rest": 5}, "shares_within_0.3_eV_of_the_conduction_band_bottom_percent": {"V 3d": 60, "Co 3d": 33, "Si 3p": 4, "the rest": 3}, "shares_of_the_highest_filled_state_percent": {"Co 3d": 49, "V 3d": 41, "Si 3p": 4, "the rest": 6}, "shares_of_the_lowest_empty_state_percent": {"V 3d": 54, "Co 3d": 38, "Si 3p": 4, "the rest": 5}}, "ground_state": {"method": "r²SCAN", "program": "our DFT code", "energy_above_hull_meV_per_atom": 0, "magnetic_order": "antiferromagnetic"}, "notes_on_the_results": {"notes": ["The remaining notes are on the crystal's structure and ground state.", "Calculated moments can open a gap as narrow as this crystal's in one that is really a metal, as r²SCAN's do in TaSe₂, though a real gap may also be wider."]}, "run_times": {"this_property": ["Our DFT code, r²SCAN single point with density of states (12 atoms, 200 k-points, 1,440-point k-mesh for the density of states, spin-polarised): 5.6 min on 4 vCPUs (Intel Xeon)."]}}